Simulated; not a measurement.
{"formula": "Fe2TcBr8", "space_group": "C2/m", "property": "orbital make-up of the electronic states", "method": {"name": "r²SCAN+U+rVV10 (U = 2.5 eV on Fe), with Löwdin's projections of the states", "program": "our DFT code", "known_error": "In our tests on eleven compounds of Cr to Ni, VASP's U, which acts on other orbitals than our DFT code's, gave the d states 1 to 9 points more of the valence edge, in one made the lowest empty state another band's, and moved the d states' centre up by up to 0.4 eV and the anion's p down by up to 0.6 in the five where those were compared, while another choice of orbitals often changes a share by 10 to 60% of itself."}, "notes": ["Our DFT code projects the states on free atoms' orbitals, made orthogonal by Löwdin's method, and our own script averages over energy, so counts and shares are approximate.", "A shell's centre is the mean energy of the middle 80% of its filled states, over all its element's atoms, and its marks are the means around their 10% and 90% points. Its count includes its share of the bonds, so a formally empty shell has one too.", "Energies are from the valence-band top, and states are counted down to −12 eV, or −17 for Br 4p. A shell may have gaps between its marks, so its centre is a mean and needn't be a level. Weight in a distant band can pull a mark far out, and the centre too.", "The U lowers the filled states of the shell that it acts on and raises the empty ones, so these figures depend on its size.", "The shares of the highest filled and the lowest empty state are means over any states that are degenerate with them. Those within 0.3 eV can differ, since a flatter band nearby can outweigh that state.", "The rest of the states lies in shells that aren't named, such as most elements' outer s, or in no orbital, as between the atoms. Most metals' empty p shells aren't projected on, so their neighbours' counts and shares take in part of that weight.", "These states are calculated without spin–orbit coupling, which would split Br 4p.", "The remaining notes are on the crystal's structure and ground state.", "r²SCAN+U+rVV10 can choose the wrong magnetic order, or give one to a crystal that really has none."], "caution": "The crystal's structure or ground state is in some doubt; see the notes after the results.", "structure": {"cell": {"a": 13.624, "b": 7.518, "c": 6.32, "beta": 89.4}, "sites": [["Fe", "4i", 0.1663, 0, 0.5832], ["Tc", "2a", 0, 0, 0], ["Br", "4i", 0.1628, 0, 0.1904], ["Br", "4i", 0.3312, 0, 0.6802], ["Br", "8j", 0.0665, 0.2405, 0.7587]], "relaxed_in": "r²SCAN+U+rVV10 (U = 2.5 eV on Fe)", "starting_structure": "a calculated one from the Alexandria database"}, "values": {"filled_shells": {"Fe 3d": {"electrons_per_atom": 6.2, "centre_eV": -3.77, "lower_mark_eV": -5.2, "upper_mark_eV": -0.5}, "Tc 4d": {"electrons_per_atom": 5.3, "centre_eV": -3.12, "lower_mark_eV": -4.7, "upper_mark_eV": -0.8}, "Br 4p": {"electrons_per_atom": 5.4, "centre_eV": -2.21, "lower_mark_eV": -4.4, "upper_mark_eV": -0.6}}, "shares_within_0.3_eV_of_the_valence_band_top_percent": {"Fe 3d": 53, "Br 4p": 43, "Tc 4d": 3, "the rest": 1}, "shares_within_0.3_eV_of_the_conduction_band_bottom_percent": {"Tc 4d": 76, "Br 4p": 18, "Fe 3d": 4, "the rest": 2}, "shares_of_the_highest_filled_state_percent": {"Fe 3d": 64, "Br 4p": 34, "the rest": 2}, "shares_of_the_lowest_empty_state_percent": {"Tc 4d": 72, "Br 4p": 15, "Fe 3d": 9, "the rest": 4}}, "ground_state": {"method": "r²SCAN+U+rVV10", "program": "our DFT code", "energy_above_hull_meV_per_atom": 92, "magnetic_order": "antiferromagnetic"}, "notes_on_the_results": {"notes": ["The remaining notes are on the crystal's structure and ground state.", "The crystal's relaxation moved far from the starting structure.", "The electrons with a U may settle in several states, and this is the lowest that a search found in this cell.", "The crystal has moments on Tc, which has no U, and in our tests on such compounds the gap in r²SCAN+U+rVV10 was typically a third of HSE06's."]}, "run_times": {"this_property": ["Our DFT code, r²SCAN+U+rVV10 single point with density of states (22 atoms, 4×4×4 k-mesh, 9×9×9 k-mesh for the density of states, spin-polarised): 7.0 min on 16 vCPUs (Intel Xeon)."]}}